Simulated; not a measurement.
{"formula": "BaLa2O4", "space_group": "Cmcm", "property": "Seebeck coefficient against doping and temperature", "of": {"carriers": "holes"}, "method": {"name": "Boltzmann equation at a constant relaxation time, on HSE06's bands with spin–orbit coupling, as our own script fitted them to its levels and r²SCAN's", "program": "The DFT code and BoltzTraP2 26.3.1", "known_error": "In our only tests with gaps over 1 eV in r²SCAN, on three oxides and TiCoSb, whose gaps reach 2.2 eV, it fell short of all 14 measured coefficients, typically by a third. Our checks add no k-points between the lines that a note describes, so a value can occasionally be off by several times what they show, above all where many bands cross near an edge, as in a supercell."}, "notes": ["Each mass is that of one parabolic band with as many holes and the same conductivity or Seebeck coefficient.", "The values without an axis are for grains of all orientations side by side.", "While one sign of carrier conducts, the coefficient depends on how the relaxation time changes with energy, and not on its length. The second set of values has scattering in proportion to the density of states, which in doped crystals missed measurements by more, nearly always falling short, and sometimes had the wrong sign.", "Doping only moves the Fermi level in the static crystal's bands, which is crude at 10²¹ per cm³. Phonon drag and polarons are left out, and whether the crystal can be so doped or so heated isn't calculated.", "The remaining notes are on the crystal's structure and ground state.", "The gap in r²SCAN is typically 20 to 30% too narrow, by our tests."], "caution": "Some of these results are doubtful; see the notes after them.", "structure": {"cell": {"a": 3.632, "b": 12.032, "c": 11.789}, "sites": [["Ba", "4c", 0, 0.1131, 0.25], ["La", "8f", 0, 0.3674, 0.0729], ["O", "4a", 0, 0, 0], ["O", "4c", 0, 0.4585, 0.25], ["O", "8f", 0, 0.2628, 0.6053]], "relaxed_in": "r²SCAN", "starting_structure": "a calculated one from the Alexandria database"}, "values": {"net_doping_per_cm3": [1e+18, 1e+19, 1e+20, 1e+21], "seebeck_coefficient_microvolt_per_K": {"300 K": [729, 531, 334, 146], "600 K": [791, 593, 394, 197], "900 K": [824, 626, 427, 229]}, "seebeck_coefficient_with_scattering_by_density_of_states_microvolt_per_K": {"300 K": [674, 476, 282, 115], "600 K": [758, 560, 362, 169], "900 K": [795, 597, 398, 201]}, "seebeck_coefficient_by_axis_microvolt_per_K": {"a": {"300 K": [768, 570, 374, 188], "600 K": [852, 653, 455, 258], "900 K": [892, 694, 495, 297]}, "b": {"300 K": [764, 566, 368, 169], "600 K": [811, 613, 414, 214], "900 K": [847, 649, 450, 252]}, "c": {"300 K": [724, 525, 328, 140], "600 K": [782, 584, 386, 187], "900 K": [811, 612, 414, 214]}}, "conductivity_over_relaxation_time_1e18_per_ohm_m_s": {"300 K": [0.014, 0.14, 1.4, 13], "600 K": [0.011, 0.11, 1.1, 10], "900 K": [0.0085, 0.084, 0.84, 7.9]}, "conductivity_over_relaxation_time_by_axis_1e18_per_ohm_m_s": {"a": {"300 K": [0.0023, 0.023, 0.24, 2.6], "600 K": [0.0028, 0.028, 0.28, 2.9], "900 K": [0.003, 0.03, 0.3, 3.0]}, "b": {"300 K": [0.0031, 0.031, 0.32, 3.5], "600 K": [0.0031, 0.031, 0.31, 3.0], "900 K": [0.0026, 0.026, 0.26, 2.5]}, "c": {"300 K": [0.036, 0.36, 3.5, 32], "600 K": [0.027, 0.27, 2.7, 25], "900 K": [0.02, 0.2, 2.0, 18]}}, "fermi_level_below_the_valence_band_top_eV": {"300 K": [-0.15, -0.09, -0.03, 0.04], "600 K": [-0.36, -0.25, -0.13, 0.01], "900 K": [-0.6, -0.42, -0.24, -0.05]}, "conductivity_mass_in_electron_masses": {"300 K": [2.1, 2.1, 2.1, 2.2], "600 K": [2.6, 2.6, 2.6, 2.8], "900 K": [3.3, 3.3, 3.4, 3.6]}, "seebeck_mass_in_electron_masses": {"300 K": [6.2, 6.2, 6.2, 5.9], "600 K": [5.0, 5.0, 5.0, 4.7], "900 K": [4.3, 4.3, 4.3, 4.1]}, "highest_power_factor_over_relaxation_time_1e10_W_per_m_K2_s": {"300 K": 28, "600 K": 39, "900 K": 41}, "doping_at_that_power_factor_per_cm3": {"300 K": 8e+20, "600 K": 1e+21, "900 K": 1e+21}, "seebeck_coefficient_at_that_power_factor_microvolt_per_K": {"300 K": 167, "600 K": 197, "900 K": 229}, "gap_of_these_bands_eV": 4.0}, "ground_state": {"method": "r²SCAN", "program": "dft", "energy_above_hull_meV_per_atom": 40, "magnetic_order": "none"}, "notes_on_the_results": {"notes": ["The bands are r²SCAN's, corrected by a fit to HSE06's own levels at 44 k-points. Near the edges the fit misses a point that is left out of it by about 2 meV, on average.", "The bands have a gap of 4.00 eV, against a gap of 3.06 eV in r²SCAN with spin–orbit coupling. HSE06 places f bands only roughly, so these results would be unreliable if the narrow f bands of La lay near a band edge, which this calculation doesn't tell.", "Within 0.3 eV of their top, the valence bands have maxima at Γ (one valley), at the zone-boundary point k = (0.5, 0.5, 0) (2 valleys, 0.03 eV lower), at the zone-boundary point k = (0.5, 0.5, 0) (2 valleys, 0.10 eV lower), at a point near k = (0.39, 1, 0) (2 valleys, 0.17 eV lower) and further off at other points. Here k is in the reciprocal axes of the conventional cell. Valleys with a barrier of under 15 meV between them count as one. Where two bands cross, the interpolation can make the crossing look like a valley.", "The sums count the calculated bands' states within 1.2 eV of the band edges, with BoltzTraP2's limit on the Fermi function's argument (fd._FD_XMAX) set to 60. For the second set, our script finds the mean squared velocity at each energy in bins of 0.005 meV, on up to eight randomly shifted k-meshes.", "BoltzTraP2 interpolated the bands from 501 k-points that symmetry leaves distinct, and misses further points near the edges by about 1 meV. The crystal's lattice planes lie up to 11.8 Å apart, so each k-point near a band edge was put on a line of 12 across the zone, at right angles to those planes. As a check, the sums were repeated with lines of half as many, and with a Fourier series that is smoother from one line to the next, each time with other random shifts. That changes the given tables of Seebeck coefficients and conductivities by 3% or less, with a coefficient's size taken as at least 86 μV/K and at most 500.", "The highest power factor is sought among the dopings of 10¹⁷ to 10²¹ per cm³ that give the coefficient the carriers' own sign, and leave the Fermi level within 0.5 eV of the gap. At 600 and 900 K it is still rising at one of those limits.", "The remaining notes are on the crystal's structure and ground state.", "The crystal lies 40 meV per atom above another structure of this formula, one from the Materials Project in space group Pnma."]}, "run_times": {"this_property": ["r²SCAN+SOC single point with band energies, 6 runs (14 atoms, 48 k-points): from 11 s (bands at 6 k-points) to 47 s (bands at 93 k-points) on 16 vCPUs (AMD EPYC), summing to 2.6 min.", "Gaussian-process model of a hybrid's correction to the bands, 3 runs: 1 to 2 s each on 4 vCPUs (Intel Xeon), summing to 5 s.", "HSE06+SOC single point with band energies, 2 runs (14 atoms, 12 k-points, light settings): 84 s (bands at 17 k-points) and 1.9 min (bands at 21 k-points) on 16 vCPUs (AMD EPYC).", "r²SCAN+SOC single point with band energies, 3 runs (14 atoms, 48 k-points, bands at 100 k-points): 1.8 to 1.9 min each on 16 vCPUs (Intel Xeon), summing to 5.5 min.", "BoltzTraP2, band interpolation and Boltzmann transport, 3 runs (14 atoms, 16 bands): from 35 s (501 irreducible k-points) to 40 s (277 irreducible k-points) on 4 vCPUs (AMD EPYC), summing to 1.9 min.", "BoltzTraP2, band interpolation and search for valleys (14 atoms, 16 bands, 207 irreducible k-points): 5 s on 4 vCPUs (AMD EPYC).", "Together these used 3.2 vCPU-hours."]}}